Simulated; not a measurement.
{"title": "SiHCl₃(g) + H* → SiHCl₂* + HCl(g), at a surface Ge atom on H-covered Ge(001)-2×1", "sort": "exchange with a surface group", "process": "epitaxy on Ge from the vapour, or its doping, pretreatment or contamination", "equation": "SiHCl₃(g) + H* → SiHCl₂* + HCl(g)", "surface": "H-covered Ge(001)-2×1: rows of dimers, eight to a cell. Each dangling bond bears H. The site is a surface Ge atom. In the equation, * marks a group on the surface.", "molecules": ["trichlorosilane"], "series": [{"series": "exchange with a surface group, as the reaction changes (crystal: Ge; face: (001)-2×1; cover of the other sites: H; at a surface Ge atom)", "what_changes": "the reaction", "here": "SiHCl₃(g) + H* → SiHCl₂* + HCl(g)"}, {"series": "exchange with a surface group, as the crystal changes (reaction: SiHCl₃(g) + H* → SiHCl₂* + HCl(g); face: (001)-2×1; cover of the other sites: H)", "what_changes": "the crystal", "here": "Ge, at a surface Ge atom"}, {"series": "exchange with a surface group, as the face changes (reaction: SiHCl₃(g) + H* → SiHCl₂* + HCl(g); crystal: Ge; cover of the other sites: H; at a surface Ge atom)", "what_changes": "the face", "here": "(001)-2×1"}, {"series": "exchange with a surface group, as the site's atoms change (reaction: SiHCl₃(g) + H* → SiHCl₂* + HCl(g); crystal: Ge; face: (001)-2×1; cover of the other sites: H)", "what_changes": "the site's atoms", "here": "at a surface Ge atom"}], "method": {"slab": "The slab has 7 atomic layers, and was built at the bulk's r²SCAN+rVV10 lattice constants. Its lowest two layers are held, as is the underside's ending of H. The top's reconstruction and cover were chosen, and weren't tested against others. For this record DFT relaxed all but the 64 held atoms of the slab's 160 (Ge₁₁₂H₄₈), in a periodic cell of 16.00 by 16.00 Å at 90° (2.56 nm²) that is 27.5 Å high.", "dft": "Plane-wave PAW DFT in our DFT code, with a cutoff of 510 eV (around which the plane waves fade out), the single k-point (0.25, 0.25), Gaussian smearing of 0.02 eV and a dipole correction. Each gas is one molecule in a box, at the same cutoff. Structures were converged on r²SCAN+rVV10's own forces, to 0.03 eV/Å unless a doubt says otherwise, by our optimiser, in which a learned potential only chooses the next point. Each energy is then a single point with a search for lower electronic states, magnetic ones included. The values in HSE06-D3(BJ), rev-vdW-DF2, RPBE and ωB97M-V are such single points on r²SCAN+rVV10's structures, and not those methods' own minima or saddles. RPBE has no dispersion term, so can put a state that dispersion binds, as it does a large adsorbed molecule, far too high.", "search": "Paths were searched with the potential PET-MAD (PET-MAD-S 1.6, learned from r²SCAN without spin), with D3(BJ) added. From 2 choices of reacting atoms it relaxed 112 poses with the bonds half made, tried to climb from 16 of them to saddles, and drove the bonds from 10 other starts, and found 19 paths, repeats included. The choices were of these sorts: the two bonds swap partners; the molecule's Si atom gives one of its own H atoms to the leaving group, and takes the surface's. 3 of the lowest paths were then tried in DFT. The record gives one that runs downhill from the gas if there is one, and otherwise the lowest, preferring those without side reactions. Each saddle has a negative curvature in DFT, and was followed down on both sides. A lower path, or another reaction altogether, may exist. Any barrier between the gas and the path's start wasn't searched for in DFT.", "clusters": "A value “on a cluster” is the slab's in ωB97M-V, plus the named method's less ωB97M-V's on H11Cl3Ge4Si, which is cut from each structure around the reacting atoms, with H on its 8 cut bonds. A gas is its own cluster. Those runs are our DFT code's, all-electron and scalar-relativistic, with the functionals in x2c-TZVPPall with added diffuse functions, and with no counterpoise correction. CCSD(T) is on restricted Hartree–Fock orbitals, with a frozen core and frozen natural orbitals, in x2c-TZVPPall, and MP2 adds the step to x2c-QZVPPall with diffuse functions, without extrapolating. Whatever the cluster leaves out, such as most of a molecule's binding by dispersion, stays the hybrid's. As a test of the cut, the change from r²SCAN+rVV10 to ωB97M-V in the barrier differs by 0.05 eV between cluster and slab, or 3% of that value.", "zero_point_terms": "They are harmonic, from the vibrations of 11 atoms at and around the reacting bonds, with all the others held. Each is for r²SCAN+rVV10's own states, and needn't suit a method whose value is between others.", "warnings": "The optimiser's points go through the program's interface for dynamics, which can warn of a trajectory's energy whenever the search jumps to an unrelated structure. A real change of electronic state at a given structure shows against its single point, and is then listed as a doubt."}, "known_errors": ["This sort of step hasn't been checked against measurements. Where 17 of our saddles' energies from the gas were set against experiments, mostly for small molecules on silicon and metals, r²SCAN+rVV10 was off by 0.38 eV on average (70% of their mean size), and too low in 16. On the same structures the error was 0.30 eV (55%) in rev-vdW-DF2, 0.28 eV (51%) in RPBE.", "In 94 random steps of this kind, a second search with two to four times the tries found a path more than 0.1 eV lower, or one with no barrier, in 6, where barriers averaged 1.0 eV. Six slower ones hadn't ended, and neither search can find a mechanism that wasn't among its routes.", "On our structures, mostly of non-metals, VASP's single points repeated 133 of r²SCAN+rVV10's barriers to 0.008 eV on average (1% of their mean size), and 159 reaction energies to 0.012 eV (1%). A finer k-mesh moved such values by under 0.01 eV on average (under 1%), and by 0.17 eV at most.", "Energies are electronic ones, extrapolated to no smearing, with no zero-point, thermal or entropy terms and no spin–orbit coupling. They hold for this slab and coverage, and the slab's size wasn't varied for this case."], "reacting_bonds": {"site_and_mechanism": "the two bonds swap partners", "bonds_to_form": ["Si161–Ge11", "Cl162–H159"], "bonds_to_break": ["Si161–Cl162", "Ge11–H159"]}, "outcome": "One saddle was found on the path.", "values": [{"quantity": "barrier", "definition": "The energy of the saddle less that of the path's start.", "eV": {"r²SCAN+rVV10": 1.73, "CCSD(T) on a cluster": 2.03, "HSE06-D3(BJ)": 1.73, "rev-vdW-DF2": 1.56, "RPBE": 1.93, "ωB97M-V": 2.0}, "agreement": "The slab's 4 methods with dispersion span 0.44 eV, or 25% of r²SCAN+rVV10's value.", "zero_point_term_to_add_eV": {"r²SCAN+rVV10": -0.08}}, {"quantity": "saddle's energy from the gas", "definition": "The energy of the saddle less that of the reactants apart. It's negative where the saddle lies below the gas's level.", "eV": {"r²SCAN+rVV10": 1.42, "CCSD(T) on a cluster": 1.62, "HSE06-D3(BJ)": 1.26, "rev-vdW-DF2": 1.3, "RPBE": 2.35, "ωB97M-V": 1.57}, "agreement": "The slab's 4 methods with dispersion agree on the sign, and span 0.31 eV, or 22% of r²SCAN+rVV10's value. RPBE, without dispersion, has the same sign as r²SCAN+rVV10.", "zero_point_term_to_add_eV": {"r²SCAN+rVV10": -0.06}}, {"quantity": "reverse barrier", "definition": "The energy of the saddle less that of the path's end.", "eV": {"r²SCAN+rVV10": 1.19, "CCSD(T) on a cluster": 1.49, "HSE06-D3(BJ)": 1.31, "rev-vdW-DF2": 1.1, "RPBE": 1.29, "ωB97M-V": 1.43}, "agreement": "The slab's 4 methods with dispersion span 0.33 eV, or 28% of r²SCAN+rVV10's value.", "zero_point_term_to_add_eV": {"r²SCAN+rVV10": -0.06}}, {"quantity": "largest rise", "definition": "Each method's own largest rise from one state to a later one, between the reactants and the products, among the states that it calculated. In r²SCAN+rVV10 it's from the path's start to the saddle.", "eV": {"r²SCAN+rVV10": 1.73, "CCSD(T) on a cluster": 2.03, "HSE06-D3(BJ)": 1.73, "rev-vdW-DF2": 1.56, "RPBE": 2.35, "ωB97M-V": 2.0}, "agreement": "The slab's 4 methods with dispersion span 0.44 eV, or 25% of r²SCAN+rVV10's value.", "zero_point_term_to_add_eV": {"r²SCAN+rVV10": -0.08}}, {"quantity": "adsorption energy", "definition": "The energy of the path's start less that of the reactants apart. It's negative where the gas binds, before it reacts. Only places near the reacting sites were searched.", "eV": {"r²SCAN+rVV10": -0.32, "CCSD(T) on a cluster": -0.41, "HSE06-D3(BJ)": -0.47, "rev-vdW-DF2": -0.26, "RPBE": 0.41, "ωB97M-V": -0.42}, "agreement": "The slab's 4 methods with dispersion agree on the sign, and span 0.21 eV, or 66% of r²SCAN+rVV10's value. RPBE, without dispersion, has the opposite sign to r²SCAN+rVV10.", "zero_point_term_to_add_eV": {"r²SCAN+rVV10": 0.02}}, {"quantity": "reaction energy", "definition": "The energy of the products apart less that of the reactants apart. It's negative where the step releases energy. The surface after was relaxed from this path's end, and may not be in its lowest form.", "eV": {"r²SCAN+rVV10": 0.44, "CCSD(T) on a cluster": 0.34, "HSE06-D3(BJ)": 0.19, "rev-vdW-DF2": 0.37, "RPBE": 0.76, "ωB97M-V": 0.39}, "agreement": "The slab's 4 methods with dispersion agree on the sign, and span 0.25 eV, or 57% of r²SCAN+rVV10's value. RPBE, without dispersion, has the same sign as r²SCAN+rVV10.", "zero_point_term_to_add_eV": {"r²SCAN+rVV10": -0.05}}, {"quantity": "reaction energy before anything leaves", "definition": "The energy of the path's end less that of the reactants apart.", "eV": {"r²SCAN+rVV10": 0.23, "CCSD(T) on a cluster": 0.12, "HSE06-D3(BJ)": -0.05, "rev-vdW-DF2": 0.2, "RPBE": 1.06, "ωB97M-V": 0.15}, "agreement": "The slab's 4 methods with dispersion disagree on the sign, and span 0.28 eV, or 122% of r²SCAN+rVV10's value. RPBE, without dispersion, has the same sign as r²SCAN+rVV10.", "zero_point_term_to_add_eV": {"r²SCAN+rVV10": 0.0}}, {"quantity": "desorption energy of what leaves", "definition": "The energy of the products apart less that of the path's end. It includes the surface's relaxation afterwards, and no barrier to it was searched for.", "eV": {"r²SCAN+rVV10": 0.21, "CCSD(T) on a cluster": 0.21, "HSE06-D3(BJ)": 0.24, "rev-vdW-DF2": 0.17, "RPBE": -0.29, "ωB97M-V": 0.24}, "agreement": "The slab's 4 methods with dispersion agree on the sign, and span 0.07 eV, or 33% of r²SCAN+rVV10's value. RPBE, without dispersion, has the opposite sign to r²SCAN+rVV10.", "zero_point_term_to_add_eV": {"r²SCAN+rVV10": -0.04}}], "rate_constants": {"about": "log₁₀ of rates in s⁻¹ over one saddle at one site, by harmonic transition-state theory. Each takes its method's energies, and r²SCAN+rVV10's quantum vibrations of the atoms that the zero-point terms cover, with those under 50 cm⁻¹ raised to that. The spread is that of the methods with dispersion. It isn't the whole error, since tunnelling, other paths, anharmonic motion and the other atoms' entropy are left out. None is given where a barrier is too low for the theory, or from a molecule that the method binds by under 3kT. They haven't been checked against measurements, and aren't rates of growth or etching.", "tables": [{"of": "From the gas over the saddle. It's for a free site and an ideal gas at 1 Torr, and holds while adsorbed molecules mostly desorb again. None is given where they would mostly fill the site.", "rates": [{"celsius": 300, "log10_per_second": {"r²SCAN+rVV10": -10.7, "CCSD(T) on a cluster": -12.4, "HSE06-D3(BJ)": -9.3, "rev-vdW-DF2": -9.6, "RPBE": -18.9, "ωB97M-V": -12.1}, "spread_in_decades": 3.1}, {"celsius": 400, "log10_per_second": {"r²SCAN+rVV10": -8.8, "CCSD(T) on a cluster": -10.2, "HSE06-D3(BJ)": -7.5, "rev-vdW-DF2": -7.8, "RPBE": -15.7, "ωB97M-V": -9.9}, "spread_in_decades": 2.7}, {"celsius": 500, "log10_per_second": {"r²SCAN+rVV10": -7.3, "CCSD(T) on a cluster": -8.6, "HSE06-D3(BJ)": -6.2, "rev-vdW-DF2": -6.5, "RPBE": -13.4, "ωB97M-V": -8.3}, "spread_in_decades": 2.4}]}, {"of": "From the path's start over the saddle. The molecule can desorb instead, so this doesn't rank gases by how readily they react.", "rates": [{"celsius": 300, "log10_per_second": {"r²SCAN+rVV10": -1.8, "CCSD(T) on a cluster": -4.4, "HSE06-D3(BJ)": -1.7, "rev-vdW-DF2": -0.3, "RPBE": null, "ωB97M-V": -4.1}, "spread_in_decades": 4.1}, {"celsius": 400, "log10_per_second": {"r²SCAN+rVV10": 0.4, "CCSD(T) on a cluster": -1.8, "HSE06-D3(BJ)": 0.5, "rev-vdW-DF2": 1.7, "RPBE": null, "ωB97M-V": -1.6}, "spread_in_decades": 3.5}, {"celsius": 500, "log10_per_second": {"r²SCAN+rVV10": 2.0, "CCSD(T) on a cluster": 0.1, "HSE06-D3(BJ)": 2.1, "rev-vdW-DF2": 3.2, "RPBE": null, "ωB97M-V": 0.3}, "spread_in_decades": 3.1}]}, {"of": "Backwards from the path's end over the saddle. The molecule can desorb instead, so this doesn't rank gases by how readily they react.", "rates": [{"celsius": 300, "log10_per_second": {"r²SCAN+rVV10": 2.2, "CCSD(T) on a cluster": -0.4, "HSE06-D3(BJ)": 1.2, "rev-vdW-DF2": null, "RPBE": null, "ωB97M-V": 0.2}}, {"celsius": 400, "log10_per_second": {"r²SCAN+rVV10": null, "CCSD(T) on a cluster": null, "HSE06-D3(BJ)": 2.9, "rev-vdW-DF2": null, "RPBE": null, "ωB97M-V": 2.0}}]}]}, "states": {"about": "All of these are r²SCAN+rVV10's, unless a key names another method. An atom's number is its place in the cell, and a bonded neighbour is any atom within about 1.3 times the sum of the covalent radii, which at a saddle can be a mere contact. Energies count from the surface before the step, with any arriving gas far away. An imaginary wavenumber is from DFT's curvature along a direction that the optimiser's model gave, so its size is a lower limit. Stiff vibrations are the harmonic ones above 1300 cm⁻¹, of the atoms around the reacting bonds alone. Bader's charges are left out where their basins were doubtful, and on a slab with covalent bonds between like atoms, where their signs can mislead. Löwdin's are on another scale, and are too positive by the electrons that their orbitals miss, as their mean shows. A slab's gap and edges are those of the whole thin slab at its k-points, surface states and underside included, so they aren't the material's own. Those points omit Γ, so they can overstate even the slab's gap, and serve only to compare states. Where a molecule has no bound empty level, its LUMO is a state of its box. The dipole is the whole cell's, and is positive where its positive end is on top.", "in_order": [{"state": "the surface before the step", "is": "a minimum", "lengths_Å": {"Ge11–H159": 1.54}, "stiff_vibrations_per_cm": [2048, 2054], "bonded_neighbours_Å": {"Ge11": "H159 1.54, Ge23 2.45, Ge27 2.45, Ge12 2.50", "H159": "Ge11 1.54"}, "loewdin_charges_e": {"Ge11": 0.1, "H159": -0.02, "mean of all atoms": 0.03}, "gap_eV": {"r²SCAN+rVV10": 1.78, "HSE06-D3(BJ)": 2.17}, "band_edges_from_the_vacuum_eV": {"r²SCAN+rVV10": {"highest_filled": -5.12, "lowest_empty": -3.34}, "HSE06-D3(BJ)": {"highest_filled": -5.29, "lowest_empty": -3.12}}, "dipole_e_Å": 0.2}, {"state": "the arriving gas", "is": "a molecule of SiHCl₃", "lengths_Å": {"Si161–Cl162": 2.03}, "stiff_vibrations_per_cm": [2303], "bonded_neighbours_Å": {"Si161": "H165 1.47, Cl164 2.03, Cl162 2.03, Cl163 2.03", "Cl162": "Si161 2.03"}, "loewdin_charges_e": {"Si161": 1.09, "Cl162": -0.22, "mean of all atoms": 0.07}, "homo_lumo_gap_eV": {"r²SCAN+rVV10": 7.45, "HSE06-D3(BJ)": 8.21}}, {"state": "the path's start", "is": "a minimum", "energy_eV": -0.32, "lengths_Å": {"Si161–Ge11": 4.45, "Cl162–H159": 2.99, "Si161–Cl162": 2.04, "Ge11–H159": 1.53}, "stiff_vibrations_per_cm": [2051, 2089, 2302], "bonded_neighbours_Å": {"Ge11": "H159 1.53, Ge27 2.45, Ge23 2.45, Ge12 2.48", "H159": "Ge11 1.53", "Si161": "H165 1.47, Cl163 2.03, Cl164 2.04, Cl162 2.04", "Cl162": "Si161 2.04"}, "loewdin_charges_e": {"Ge11": 0.1, "H159": -0.04, "Si161": 1.06, "Cl162": -0.21, "mean of all atoms": 0.03}, "gap_eV": {"r²SCAN+rVV10": 1.78, "HSE06-D3(BJ)": 2.17}, "dipole_e_Å": 0.27}, {"state": "the saddle", "is": "a saddle", "energy_eV": 1.42, "lengths_Å": {"Si161–Ge11": 2.78, "Cl162–H159": 1.87, "Si161–Cl162": 2.85, "Ge11–H159": 1.85}, "angles_deg": {"Cl162–Si161–Ge11": 78, "H159–Ge11–Si161": 35, "Si161–Cl162–H159": 33, "Ge11–H159–Cl162": 143}, "imaginary_wavenumber_per_cm": 570, "stiff_vibrations_per_cm": [1482, 2073, 2310], "bonded_neighbours_Å": {"Ge11": "H159 1.85, Ge23 2.45, Ge27 2.46, Ge12 2.51, Si161 2.78", "H159": "Si161 1.64, Ge11 1.85", "Si161": "H165 1.46, H159 1.64, Cl164 2.04, Cl163 2.07, Ge11 2.78", "Cl162": "none"}, "loewdin_charges_e": {"Ge11": 0.12, "H159": 0.06, "Si161": 0.94, "Cl162": -0.49, "mean of all atoms": 0.03}, "gap_eV": {"r²SCAN+rVV10": 1.76, "HSE06-D3(BJ)": 2.15}, "dipole_e_Å": 0.02}, {"state": "the path's end", "is": "a minimum", "energy_eV": 0.23, "lengths_Å": {"Si161–Ge11": 2.38, "Cl162–H159": 1.3, "Si161–Cl162": 3.46, "Ge11–H159": 3.98}, "stiff_vibrations_per_cm": [2061, 2248, 2698], "bonded_neighbours_Å": {"Ge11": "Si161 2.38, Ge23 2.46, Ge27 2.46, Ge12 2.50", "H159": "Cl162 1.30", "Si161": "H165 1.47, Cl164 2.06, Cl163 2.07, Ge11 2.38", "Cl162": "H159 1.30"}, "loewdin_charges_e": {"Ge11": -0.05, "H159": 0.25, "Si161": 0.81, "Cl162": -0.17, "mean of all atoms": 0.03}, "gap_eV": {"r²SCAN+rVV10": 1.77, "HSE06-D3(BJ)": 2.17}, "dipole_e_Å": 0.04}, {"state": "the surface after the step", "is": "a minimum", "lengths_Å": {"Si161–Ge11": 2.37}, "stiff_vibrations_per_cm": [2059, 2224], "bonded_neighbours_Å": {"Ge11": "Si161 2.37, Ge27 2.45, Ge23 2.46, Ge12 2.50", "Si161": "H165 1.48, Cl163 2.06, Cl164 2.06, Ge11 2.37"}, "loewdin_charges_e": {"Ge11": -0.06, "Si161": 0.82, "mean of all atoms": 0.03}, "gap_eV": {"r²SCAN+rVV10": 1.77, "HSE06-D3(BJ)": 2.17}, "band_edges_from_the_vacuum_eV": {"r²SCAN+rVV10": {"highest_filled": -5.21, "lowest_empty": -3.43}, "HSE06-D3(BJ)": {"highest_filled": -5.39, "lowest_empty": -3.22}}, "dipole_e_Å": 0.07}, {"state": "the leaving gas", "is": "a molecule of HCl", "lengths_Å": {"Cl162–H159": 1.28}, "stiff_vibrations_per_cm": [2973], "bonded_neighbours_Å": {"H159": "Cl162 1.28", "Cl162": "H159 1.28"}, "loewdin_charges_e": {"H159": 0.28, "Cl162": -0.19, "mean of all atoms": 0.05}, "homo_lumo_gap_eV": {"r²SCAN+rVV10": 7.77, "HSE06-D3(BJ)": 8.29}}]}, "structures": {"about": "Positions in Å of the reacting groups and the atoms that hold them, with the vacuum along +z. The slab is periodic in its plane, so two bonded atoms may be printed a cell apart. The minima and saddles are r²SCAN+rVV10's.", "the path's start": "Ge11 8.81 8.00 15.33; Ge12 11.30 8.00 15.30; Ge23 8.13 6.01 14.09; Ge27 8.13 10.00 14.09; H159 8.38 8.01 16.80; Si161 5.87 8.05 18.67; Cl162 6.00 6.35 17.55; Cl163 7.40 8.07 20.00; Cl164 6.00 9.71 17.50; H165 4.59 8.06 19.38", "the saddle": "Ge11 8.82 7.99 15.18; Ge12 11.33 7.98 15.32; Ge23 8.10 5.94 14.05; Ge27 8.09 10.06 14.08; H159 7.68 7.38 16.51; Si161 7.79 8.47 17.72; Cl162 6.15 6.33 16.79; Cl163 9.45 9.65 18.11; Cl164 6.23 9.75 17.44; H165 7.66 7.62 18.90", "the path's end": "Ge11 8.79 8.01 15.35; Ge12 11.29 8.00 15.31; Ge23 8.11 6.01 14.10; Ge27 8.13 10.01 14.07; H159 6.87 4.98 17.09; Si161 8.19 8.47 17.61; Cl162 5.94 5.86 17.26; Cl163 9.61 9.79 18.31; Cl164 6.37 9.44 17.65; H165 8.16 7.37 18.59"}, "run_times": ["relaxations with the learned potential PET-MAD and D3(BJ) (160 atoms): 31 s on 8 vCPUs (AMD EPYC).", "search for the step's paths with the learned potential PET-MAD and D3(BJ) (165 atoms): 3,367 s on 16 vCPUs (Intel Xeon).", "r²SCAN+rVV10 relaxation in our DFT code, with the learned potential PET-MAD choosing the steps, 5 runs (160 to 165 atoms): 102 to 810 s each on 16 vCPUs (AMD EPYC, Intel Xeon).", "r²SCAN+rVV10 single point in our DFT code, with a search for lower electronic states, 8 runs (160 to 165 atoms): 247 to 568 s each on 16 vCPUs (AMD EPYC, Intel Xeon).", "r²SCAN+rVV10 relaxation of a molecule in our DFT code, with the learned potential PET-MAD choosing the steps, 2 runs (2 to 5 atoms): 15 to 37 s each on 8 vCPUs (AMD EPYC, Intel Xeon).", "r²SCAN+rVV10 single point of a molecule in our DFT code, with a search for lower electronic states, 2 runs (2 to 5 atoms): 18 to 21 s each on 8 vCPUs (AMD EPYC, AMD EPYC 9755).", "r²SCAN+rVV10 search for saddles and their ends in our DFT code, with the learned potential PET-MAD choosing the steps (165 atoms): 6,968 s on 16 vCPUs (Intel Xeon).", "rev-vdW-DF2 single point of a molecule in our DFT code, with a search for lower electronic states, 2 runs (2 to 5 atoms): 12 to 16 s each on 8 vCPUs (AMD EPYC).", "RPBE single point of a molecule in our DFT code, with a search for lower electronic states, 2 runs (2 to 5 atoms): 7 to 9 s each on 8 vCPUs (AMD EPYC, Intel Xeon).", "HSE06-D3(BJ) single point of a molecule in our DFT code, with a search for lower electronic states, 2 runs (2 to 5 atoms): 16 s each on 8 vCPUs (AMD EPYC, Intel Xeon).", "ωB97M-V single point of a molecule in our DFT code, with a search for lower electronic states, 2 runs (2 to 5 atoms): 84 to 86 s each on 8 vCPUs (AMD EPYC, Intel Xeon).", "rev-vdW-DF2 single point in our DFT code, with a search for lower electronic states (160 atoms): 142 s on 16 vCPUs (AMD EPYC).", "RPBE single point in our DFT code, with a search for lower electronic states (160 atoms): 141 s on 16 vCPUs (AMD EPYC).", "HSE06-D3(BJ) single point in our DFT code, with a search for lower electronic states (160 atoms): 40 s on one H200.", "ωB97M-V single point in our DFT code, with a search for lower electronic states (160 atoms): 113 s on one H200.", "rev-vdW-DF2 single points on 4 structures in our DFT code, with a search for lower electronic states (165 atoms): 929 s on 16 vCPUs (AMD EPYC).", "RPBE single points on 4 structures in our DFT code, with a search for lower electronic states (165 atoms): 733 s on 16 vCPUs (AMD EPYC).", "HSE06-D3(BJ) single points on 4 structures in our DFT code, with a search for lower electronic states (165 atoms): 169 s on one H100.", "ωB97M-V single points on 4 structures in our DFT code, with a search for lower electronic states (165 atoms): 509 s on one H100.", "r²SCAN+rVV10 force constants by finite differences in our DFT code, 5 runs (160 to 165 atoms): 910 to 5,897 s each on 16 vCPUs (AMD EPYC, Intel Xeon).", "r²SCAN+rVV10 force constants by finite differences in our DFT code, 2 runs (2 to 5 atoms): 61 to 65 s each on 8 vCPUs (AMD EPYC, Intel Xeon).", "single points of a molecule or a capped cluster in HSE06-D3(BJ), ωB97M-V, r²SCAN+rVV10, in a triple-zeta basis, in our DFT code, 7 runs (2 to 19 atoms): 4 to 72 s each on 8 vCPUs (AMD EPYC, Intel Xeon).", "CCSD(T) of a molecule or a capped cluster in a triple-zeta basis, with MP2 in a quadruple-zeta one, in our DFT code (14 atoms): 45 s on 16 vCPUs (AMD EPYC).", "CCSD(T) of a molecule or a capped cluster in a triple-zeta basis, with MP2 in a quadruple-zeta one, in our DFT code, 2 runs (2 to 5 atoms): 4 to 10 s each on 8 vCPUs (AMD EPYC).", "CCSD(T) of a molecule or a capped cluster in a triple-zeta basis, with MP2 in a quadruple-zeta one, in our DFT code, 4 runs (17 to 19 atoms): 58 to 100 s each on 32 vCPUs (AMD EPYC 9755)."]}